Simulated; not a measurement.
{"property": "adsorption energy", "adsorbate": "SiH2(NMe2)2", "adsorbate_name": "bis(dimethylamino)silane", "adsorbate_formula": "C4H14N2Si", "surface": "α-cristobalite SiO₂(101) with 4.9 single silanols per nm²", "series": ["Adsorption of the dimethylaminosilanes on α-cristobalite SiO₂(101) with 4.9 single silanols per nm², changing the number of amino groups", "Adsorption of the disubstituted silanes, SiH2X2, on α-cristobalite SiO₂(101) with 4.9 single silanols per nm², changing the group X", "Adsorption of SiH2(NMe2)2 on hydroxylated crystalline oxides, changing the oxide", "Adsorption of SiH2(NMe2)2 on hydroxylated SiO₂, changing its form and face", "Adsorption of SiH2(NMe2)2 on the metals, nitrides and oxides that meet in selective deposition, changing the surface"], "definition": "The energy of the slab with one adsorbate, less those of the relaxed clean slab and the free adsorbate, so that a negative one means binding. It has no zero-point, thermal or spin–orbit term.", "method": "Plane-wave PAW DFT, with a dipole correction and Gaussian smearing of 0.01 eV, extrapolated to none. r²SCAN+rVV10 relaxed the slabs at a cutoff of 570 eV with the Γ point. rev-vdW-DF2, RPBE-D3, HSE06-D3 and ωB97M-V are self-consistent single points on those structures, at 510 eV (570 for ωB97M-V). D3 is the dftd3 library's, with zero damping for RPBE and Becke–Johnson damping for HSE06. The free adsorbate is in a box, at Γ, relaxed from a conformer that the learned potential OrbMol chose. The DFT code's cutoffs are the middle of a smooth edge, and its single points have its search for lower electronic states. The slab's runs have no spin, and that with the adsorbate was tested for a magnetic state.", "slab": "The slab was cut from the bulk crystal, with two sheets of tetrahedra. Its lowest layers are held at the bulk's places, and their cut bonds are capped with H. Its top was annealed with the learned potential PET-MAD-S 1.6, and r²SCAN+rVV10 then chose among several forms. Its cell has 64 O, 32 Si and 16 H, and one adsorbate on one side, which is 0.61 per nm².", "search": "The learned potential PET-MAD with D3 and another learned potential proposed poses from 240 starts and 48 further moves. DFT took a few steps in 10 trials, and went on to relax 5. The search was for the whole molecule, and didn't look for its reactions, whose products may lie much lower. Starts were put in contact, so a barrier may lie between the gas and a structure here.", "known_errors": "Against 14 measured energies of small molecules on hydroxylated silica, r²SCAN+rVV10 failed our check. It missed them by 0.51 eV on average (95% of their mean), mostly binding too strongly, and changes between like cases by 0.30 eV (326%). The other methods' errors in the energies were 83% in rev-vdW-DF2, 78% in RPBE-D3, 101% in HSE06-D3 and 93% in ωB97M-V. All but one of those cases set a powder against the best site of a small patch of glass, which has deep hollows and strained Si. They leave out additions across a Si–O bond, by a rule made after the first results. On quartz, the one crystal, r²SCAN+rVV10's error was 5%. None of those adsorbates had Si. In 76 adsorptions of molecules on silicon and, less often, its oxide and nitride, mostly weak ones, the mean differences from our values corrected to CCSD(T) were 8% (0.05 eV) for r²SCAN+rVV10, 10% for rev-vdW-DF2, 12% for ωB97M-V, 15% for RPBE-D3 and 17% for HSE06-D3. In 70 random cases, two searches that were at least as thorough as this one differed by over 0.05 eV in five (by up to 1.2 eV, or about 50%), and in a sixth only one of them found a minimum with the molecule whole. So a lower structure is missed in a few per cent or more. In 25 cases, 1.3 to 2 times the area moved the energy by 0.02 eV on average (1%), and 0.19 at most. In 27 cases on nine crystalline faces, a slab half as thick again moved it by 0.01 eV on average (1%) and 0.08 at most, but on rutile TiO₂(110) the thickness moved it by up to 0.3 eV (12%).", "adsorption_energy_eV": {"r²SCAN+rVV10": -0.93, "rev-vdW-DF2": -0.88, "RPBE-D3": -0.86, "HSE06-D3": -1.01, "ωB97M-V": -0.92}, "agreement": "The 5 functionals agree on the sign. They span 0.15 eV, or 16% of r²SCAN+rVV10's value.", "log10_of_the_desorption_rate_per_s": {"about": "Only an estimate, which takes the binding energy for the barrier. Its prefactor of 1e16 per second is assumed, and could be off by two or three powers of ten. Each 0.1 eV of error in the energy is about another, and r²SCAN+rVV10 mostly binds too strongly, so the true rate is probably higher, and may lie outside the range. A reaction may come first.", "150 °C": {"r²SCAN+rVV10": 5, "range_over_the_functionals": [4, 6]}, "300 °C": {"r²SCAN+rVV10": 8, "range_over_the_functionals": [7, 8]}}, "in_r²SCAN+rVV10": {"geometry": {"about": "A bond here is a distance within 0.4 Å of the sum of two covalent radii, or 0.3 Å with H.", "binding": "No atom of it is within bonding distance of the surface. It accepts 2 hydrogen bonds.", "hydrogen_bonds_ang": [{"surface O–H···N": 1.85}, {"surface O–H···N": 1.85}], "height_of_its_lowest_Si_over_the_outermost_O_ang": 1.21, "its_most_changed_bonds_free_and_adsorbed_ang": {"Si–N": [[1.712, 1.738], [1.712, 1.736]], "Si–H": [[1.492, 1.474], [1.492, 1.478]], "C–N": [[1.446, 1.462], [1.448, 1.463], [1.446, 1.46], [1.448, 1.459]]}, "largest_move_in_the_slab_but_for_H_ang": {"O": 0.31}, "shortest_distance_to_its_periodic_images_ang": 6.42}, "parts_of_the_energy_eV": {"straining_the_slab": 0.22, "straining_the_adsorbate": 0.07, "between_its_periodic_images_without_the_slab": 0.0, "joining_the_two_in_those_shapes": -1.22}, "rVV10's_term_within_the_whole_eV": -0.35, "bader_charges_e": {"net_on_the_adsorbate's_atoms": 0.12, "at_its_closest_bonds_before_and_after": {"surface H (which had bonds to 1 O)": [0.62, 0.62], "adsorbate N (which had bonds to 2 C and 1 Si)": [-1.54, -1.53]}}, "dipole_of_the_free_adsorbate_debye": 0.91, "shift_of_the_vacuum_level_on_adsorption_eV": -0.8, "other_relaxed_structures": [{"binding": "No atom of it is within bonding distance of the surface. It accepts 1 hydrogen bond.", "energy_from_the_same_zero_eV": -0.86}, {"binding": "No atom of it is within bonding distance of the surface, and it has no ordinary hydrogen bond.", "energy_from_the_same_zero_eV": -0.58}], "structure": {"about": "In Å, from the slab's nearest atom, with z along the outward normal.", "cell_ang": [[12.857, 0.0, 0.0], [-2.052, 12.692, 0.0], [0.0, 0.0, 29.0]], "adsorbate": ["Si -2.11 -1.29 0.81", "H -2.65 0.07 0.60", "H -1.85 -2.12 -0.38", "C -4.14 -1.45 2.71", "N -3.37 -2.13 1.67", "C -3.22 -3.56 1.93", "H -4.25 -0.39 2.46", "H -5.14 -1.89 2.78", "H -3.66 -1.54 3.69", "H -4.20 -4.04 1.95", "H -2.63 -4.03 1.14", "H -2.72 -3.75 2.89", "C -0.31 -0.05 2.52", "N -0.52 -1.01 1.45", "C 0.46 -2.09 1.46", "H 0.68 0.40 2.43", "H -1.05 0.76 2.45", "H -0.39 -0.50 3.51", "H 0.26 -2.80 0.65", "H 0.45 -2.65 2.41", "H 1.47 -1.69 1.32"], "nearest_atoms_of_the_slab": ["H 0.00 0.00 0.00", "H -4.63 -2.24 0.33", "O -1.71 -5.68 -0.44", "O -0.14 -3.96 -1.77", "O -1.36 -0.62 -2.64", "O -3.86 -0.69 -1.79", "H -4.20 -5.77 -0.42", "O -2.73 -4.08 -2.21", "O -5.36 -2.32 -0.34", "O 0.25 0.54 -0.79", "H 3.76 -0.24 -0.38", "H -1.47 -6.61 -0.36", "O 0.98 -1.59 -2.25", "Si -1.41 -4.95 -1.87", "Si 0.15 -0.20 -2.24", "O -2.66 1.60 -2.39", "Si -2.82 0.05 -2.78", "O -5.09 -5.96 -0.73", "Si 0.89 -3.13 -2.71", "O 4.09 -2.68 -0.77", "Si -5.12 -1.71 -1.81", "H -2.35 3.64 -0.49", "H 0.26 2.93 -0.35", "O 3.90 0.71 -0.38"]}}, "orbital_levels_from_the_vacuum_eV": {"about": "A thin slab's edges differ from a thick crystal's, and may be those of either face. An empty level within 1.2 eV of the vacuum is left out.", "r²SCAN+rVV10": {"clean_slab_over_the_whole_zone": {"highest_filled": -8.31, "lowest_empty": -1.59}, "free_adsorbate": {"highest_filled": -5.19}, "with_the_adsorbate_on_the_mesh": {"highest_filled": -5.68, "shares_of_those_on_the_adsorbate": [0.89]}}, "HSE06": {"clean_slab_over_the_whole_zone": {"highest_filled": -9.17, "lowest_empty": -1.4}, "free_adsorbate": {"highest_filled": -5.87}, "with_the_adsorbate_on_the_mesh": {"highest_filled": -6.34, "shares_of_those_on_the_adsorbate": [0.89]}}}, "runs_below": "They are those on the slab with its adsorbate, and any that ran out of memory. The references' had like inputs, and are left out with their warnings. The first steps were stopped after six on purpose, which the DFT code can call a failure.", "run_times": ["relaxations with a learned potential, and not DFT (133 atoms): 48 s on one shared H100.", "search for poses with the learned potential PET-MAD-S 1.6.0 and D3 (133 atoms): 2,597 s on 16 vCPUs (AMD EPYC).", "r²SCAN+rVV10 first steps from several poses in the DFT code, 3 runs (133 atoms): 236 to 461 s each on 8 vCPUs (AMD EPYC).", "r²SCAN+rVV10 relaxation, 5 runs (133 atoms): 55 to 513 s each on 8 vCPUs (AMD EPYC, Intel Xeon).", "r²SCAN+rVV10 single point, 3 runs (133 atoms): 134 to 195 s each on 8 vCPUs (AMD EPYC).", "rev-vdW-DF2 and RPBE single points (133 atoms): 67 s on 8 vCPUs (AMD EPYC).", "HSE06 single point (133 atoms): 22 s on one H200.", "ωB97M-V single point (133 atoms): 19 s on one H200."]}